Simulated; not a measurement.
{"formula": "Rh7IrPt4", "space_group": "P-3m1", "property": "orbital make-up of the electronic states", "method": {"name": "r²SCAN, with Löwdin's projections of the states", "program": "our DFT code", "known_error": "In our tests on 61 crystals, our DFT code and VASP agreed within 0.05 eV on a centre and 1 point on a share nine times in ten, but another choice of orbitals often changes a share by 10 to 60% of itself, and typically moves a centre by 0.1 eV, or by 0.3 for an early metal's d and 0.7 for a metal's p."}, "notes": ["Our DFT code projects the states on free atoms' orbitals, made orthogonal by Löwdin's method, and our own script averages over energy, so counts and shares are approximate.", "The values leave out spin–orbit coupling."], "caution": "The crystal's structure or ground state is in some doubt; see the notes after the results.", "structure": {"cell": {"a": 2.724, "c": 26.71}, "sites": [["Rh", "1a", 0, 0, 0], ["Rh", "2c", 0, 0, 0.2486], ["Rh", "2d", "1/3", "2/3", 0.1689], ["Rh", "2d", "1/3", "2/3", 0.4191], ["Ir", "1b", 0, 0, 0.5], ["Pt", "2d", "1/3", "2/3", 0.6663], ["Pt", "2d", "1/3", "2/3", 0.9158]], "relaxed_in": "r²SCAN", "starting_structure": "a calculated one from the Alexandria database"}, "values": {"filled_shells": null, "shares_at_the_fermi_level_percent": null}, "ground_state": {"method": "r²SCAN", "program": "our DFT code", "energy_above_hull_meV_per_atom": 21, "magnetic_order": "ferromagnetic", "kind_of_order_is_decided_in_this_method": false}, "notes_on_the_results": {"notes": ["A run for this analysis departs from the ground state's: a moment differs by 0.36 μB. So one of the two isn't converged, or they are in different states. For that reason its figures, which follow, don't count as the crystal's values. Filled states per atom, of the shells that this analysis covers, with their centre, and in brackets their mean energies around the 10% and the 90% mark: Rh 4d, 8.1 electrons at −3.01 eV (−5.65 to −0.64); Ir 5d, 7.8 electrons at −3.94 eV (−6.51 to −0.94); Pt 5d, 8.9 electrons at −3.85 eV (−6.32 to −0.99). Energies are from the Fermi level, and states are counted down to −12 eV. A shell may have gaps between its marks, and a little weight in a distant band can pull either one far out.", "A run for this analysis departs from the ground state's: a moment differs by 0.36 μB. So one of the two isn't converged, or they are in different states. For that reason its figures, which follow, don't count as the crystal's values. States at the Fermi level, per eV and per atom of each element: Rh 4d 1.536, Ir 5d 0.989 and Pt 5d 1.170. So the states there are 63% Rh 4d, 6% Ir 5d, 27% Pt 5d and 4% in other orbitals. All the states, of both spins, per eV and atom: 1.426 at the Fermi level. Below it they average 1.249 over 0.3 eV and 1.176 over 1.5 eV, and above it 1.684 and 0.911. Within 1.5 eV of the Fermi level, and averaged over about 0.1 eV, that density is highest (1.78) at +0.25 eV. It is lowest (0.24) at the upper end of that range.", "The remaining notes are on the crystal's structure and ground state.", "The magnetic order is undecided, since the lowest states are too close to rank with confidence. DFT often gives a metal weak moments that the real one lacks, so this one's may not be real."]}, "run_times": {"this_property": ["Our DFT code, r²SCAN single point with density of states, 3 runs (12 atoms, 2,352-point k-mesh for the density of states, spin-polarised): from 3.0 min (675 k-points) to 9.3 min (1,587 k-points) on 16 vCPUs, summing to 16 min."]}}